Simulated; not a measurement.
{"formula": "PrPdHg", "space_group": "P-62m", "property": "electric field gradients and quadrupole couplings", "method": {"name": "r²SCAN", "program": "our DFT code", "known_error": "These runs use's own PAW data, which differ from the ground state's."}, "notes": ["The gradients are for atoms at rest. Vzz is the tensor's principal value of largest size. A coupling is the size of eQVzz/h, for the isotope's tabulated quadrupole moment Q (Stone, IAEA, INDC(NDS)-0833, 2021). A site's number counts its element's sites in the structure's order.", "Spin–orbit coupling is left out, which can move the gradients at and beside Hg. In our tests it moved some heavy elements' by next to nothing, and Bi's in Bi₂Se₃ by over half.", "We haven't compared a gradient at Hg with measurement, so the known error doesn't cover it.", "In our tests on five metals of lanthanides with 4f in the core, each relaxed in both codes, our DFT code's and VASP's gradients at atoms other than the lanthanide and Pt differed by up to a quarter, and small ones and their asymmetries by more.", "Any hyperfine field from the 4f moments of Pr is left out.", "The remaining notes are on the crystal's structure and ground state.", "Pr is calculated as trivalent, with its 4f electrons held in the core, so their moment and levels are left out. Its PAW file is pslibrary's, regenerated with an added f projector that was set by agreement with VASP.", "The ground state's values with spin–orbit coupling are our DFT code's without it, plus the changes that VASP finds in r²SCAN, since our DFT code can't add it with our PAW files that hold 4f electrons in the core."], "caution": "Some of these results are doubtful; see the notes after them.", "structure": {"cell": {"a": 7.792, "c": 3.964}, "sites": [["Pr", "3f", 0.3997, 0, 0], ["Pd", "1a", 0, 0, 0], ["Pd", "2d", "1/3", "2/3", 0.5], ["Hg", "3g", 0.7377, 0, 0.5]], "relaxed_in": "r²SCAN", "starting_structure": "a calculated one from the Materials Project"}, "values": {"sites": {"Pr": {"Vzz_1e21_V_per_m2": null}, "Pd1": {"Vzz_1e21_V_per_m2": -1.44, "asymmetry": 0.0, "isotope": "105Pd", "quadrupole_coupling_size_MHz": 22.9, "highest_NQR_line_MHz": 6.87}, "Pd2": {"Vzz_1e21_V_per_m2": 11.0, "asymmetry": 0.0, "isotope": "105Pd", "quadrupole_coupling_size_MHz": 176, "highest_NQR_line_MHz": 52.8}, "Hg": {"Vzz_1e21_V_per_m2": 3.89, "asymmetry": 0.24, "Vzz_axis": "along c", "isotope": "201Hg", "quadrupole_coupling_size_MHz": 36.4, "highest_NQR_line_MHz": 18.4}}}, "ground_state": {"method": "r²SCAN", "program": "our DFT code", "energy_above_hull_meV_per_atom": 0, "magnetic_order_without_4f_moments": "none"}, "notes_on_the_results": {"notes": ["In 10²¹ V/m², Vzz comes out as −1.44 (asymmetry 0.29) at Pr. That isn't given as a value, since the 4f electrons are frozen as a round shell, which leaves out their own gradient.", "The gradient at Pd1 and Pd2 is what is left of large parts that cancel. In our repeats of gradients over 0.3 × 10²¹ V/m² that passed our other checks, our DFT code's and VASP's sizes differed by over a quarter at 3 of 36 sites of Pd.", "At Pd1 and Pd2, a coarser mesh of k-points may change the gradient by up to a quarter, or by 0.04 × 10²¹ V/m² where it is small."]}, "run_times": {"this_property": ["Our DFT code, r²SCAN single point with electric field gradients (9 atoms, 2,541 k-points): 1.8 min on 4 vCPUs (Intel Xeon).", "Our DFT code, r²SCAN single point with electric field gradients on a coarser k-mesh as a check (9 atoms, 1,024 k-points): 2.0 min on 4 vCPUs (Intel Xeon).", "Together these used 15 vCPU-minutes."]}}